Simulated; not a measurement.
{"formula": "Pd2Pt12B5", "space_group": "C2/m", "property": "plasma frequency and Fermi velocity", "method": {"name": "r²SCAN", "program": "The DFT code and BoltzTraP2 26.3.1", "known_error": "In our tests on 28 metals, its plasma frequencies missed the measured ones by 13% in the median and were mostly too high, most of all in the magnets Fe and FeSn, at 1.7 and 2.6 times the measured."}, "notes": ["BoltzTraP2 interpolated the bands from 4888 irreducible k-points. The sums over the Fermi surface are at 300 K, without spin–orbit coupling. The plasma frequency is Drude's, unscreened. All electrons are taken to have one mean free path λ, which isn't calculated. Correlations that make electrons heavier are left out."], "structure": {"cell": {"a": 11.275, "b": 5.508, "c": 8.45, "beta": 96.21}, "sites": [["Pd", "4g", 0, 0.2525, 0], ["Pt", "4i", 0.0635, 0, 0.7357], ["Pt", "4i", 0.4341, 0, 0.2789], ["Pt", "8j", 0.1334, 0.2532, 0.4357], ["Pt", "8j", 0.2271, 0.2489, 0.152], ["B", "2c", 0, 0, 0.5], ["B", "4i", 0.2724, 0, 0.3854], ["B", "4i", 0.3463, 0, 0.0307]], "relaxed_in": "r²SCAN", "starting_structure": "a calculated one from the Alexandria database"}, "values": {"plasma_frequency_eV": 3.66, "rms_fermi_velocity_1e5_m_per_s": 3.77, "resistivity_times_mean_free_path_1e-16_ohm_m2": 15.4, "lowest_plasma_frequency_eV": 2.59, "highest_plasma_frequency_eV": 4.69, "resistivity_times_mean_free_path_along_best_axis_1e-16_ohm_m2": 10.3, "resistivity_times_mean_free_path_along_worst_axis_1e-16_ohm_m2": 26.0}, "ground_state": {"method": "r²SCAN", "program": "dft", "energy_above_hull_meV_per_atom": 55, "magnetic_order": "none"}, "notes_on_the_results": {"notes": ["The plasma frequency is 4.69 eV along b, 3.40 along [101] and 2.59 at 17° from [10−1], with a root mean square of 3.66. On their own k-mesh, these sums have 0.50 states per eV and atom at the Fermi level.", "The resistivity times λ is 10.3 × 10⁻¹⁶ Ω m² along b, 16.9 along [101] and 26.0 at 17° from [10−1], with a harmonic mean of 15.4."]}, "run_times": {"this_property": ["r²SCAN single point with band energies, 17 runs (19 atoms, 200 k-points): from 26 s (bands at 85 k-points) to 2.9 min (bands at 563 k-points) on 16 vCPUs (Intel Xeon), summing to 25 min.", "BoltzTraP2, band interpolation and Boltzmann transport, 4 runs (19 atoms, 9 bands): from 4 s (85 irreducible k-points) to 14 s (1,690 irreducible k-points) on 4 vCPUs (Intel Xeon), summing to 29 s.", "BoltzTraP2, band interpolation and Boltzmann transport (19 atoms, 9 bands, 4,888 irreducible k-points): 48 s on 32 vCPUs (AMD EPYC).", "Together these used 7.2 vCPU-hours."]}}